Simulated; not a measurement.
{"step": "SiI3N(C(CH3)(NCH(CH3)2))(CH(CH3)2)* → iPr-amd* + SiI3*", "abbreviations": {"iPr-amd": "N,N'-diisopropylacetamidinate, C8H17N2"}, "face": "NiSi(111)", "about": "Part of a network of reactions for the thermal atomic layer deposition of NiSi on itself. The slab was cut from the crystal at rev-vdW-DF2's lattice (a = 5.156, b = 3.364, c = 5.600 Å), and is 8.2 Å thick, with its lowest 57% of atoms held and Ni and Si outermost. In rev-vdW-DF2 it had the lowest surface energy, by only 1 to 3%, of 39 endings of 9 low-index faces that aren't polar, each in its smallest cell, at chemical potentials midway between those of the film's equilibria with its two neighbouring solids. In rev-vdW-DF2's tests of this slab with Cl, CO and an adatom, a finer k-mesh than the energies' moved an energy of adsorption by up to 0.01 eV (0.8%), a wider cell (where the site was the same) by 0.009 eV (0.7%), and more held layers by 0.03 eV (2.3%), where the percentages are of those energies' mean size.", "method": "Plane-wave PAW DFT in our DFT code. rev-vdW-DF2 made the structures and vibrations, from starts that learned potentials proposed, and r²SCAN+rVV10, optB88-vdW and RPBE are single points on those structures. optB88-vdW is close kin to rev-vdW-DF2, so their agreement shows little, and RPBE has no dispersion, so it binds large fragments too weakly. A star marks what is adsorbed. Each fragment is alone in its cell on a clean face, where a film that grows is crowded and rough. Energies are electronic, with no zero-point energy unless they say so. The slab is Ni56Si64, with its lowest 68 atoms held, in a cell of 1.54 nm² by 27.5 Å, with a dipole correction. Its k-mesh is 2×2 shifted for structures and 3×3 shifted for energies, which are extrapolated from a Gaussian smearing of 0.2 eV. Each energy had a search for lower electronic states. rev-vdW-DF2's also tested for a magnet, and the other methods have spin only where it found one. Wavenumbers are with the slab held still, so by the reduced mass the stretch of a bond to one of its atoms is too low, by up to about half where that atom is much the lighter. Reactants and products are each at their lowest found, and apart, from runs that aren't among those timed here. For a metal complex that any cycle doses, a whole silane, H2, O2, O3 and N2O, that is only among the forms in which it lands from the gas. Free molecules and solids were relaxed in rev-vdW-DF2 too, in cells and meshes of their own, and each method has one cutoff for them and the slab. Atoms count as bonded within 1.22 times the sum of their covalent radii plus 0.1 Å, and hollows of different stacking aren't told apart.", "search": "The learned potential PET-MAD began 18 scans and 40 guesses with the bonds half made, and refined the lowest, which it also tried at 24 other places. Another learned potential climbed from 32 copies of the lowest tops. DFT tried 2 of the lowest paths, and a lower one may exist. Moves between sites and conformers are taken to be faster than the step. One calculator jumped between all these structures, which is the likely cause of any warning on its trajectory's energy.", "known_errors": ["Against 15 barriers of small molecules on Ru, Rh, Ir and NiAl, derived from measurements (three are those of functionals that match molecular beams, one of them RPBE), the mean absolute error was 0.41 eV (46% of the mean size) in rev-vdW-DF2, 0.50 (55%) in r²SCAN+rVV10, 0.35 (39%) in optB88-vdW and 0.16 (18%) in RPBE. On average rev-vdW-DF2 put the 7 from the gas 0.56 eV (77%) too low, the 5 splittings on the surface 0.29 eV (31%) too low and the 3 recombinations 0.28 eV (22%) too high. In rev-vdW-DF2, 29 differences between them of over 0.2 eV (0.87 on average) were 58% off, and 86% had the right sign. So rev-vdW-DF2 missed our pass mark (0.2 eV and 25%, with differences under 50% off and 85% right in sign). RPBE met it. Trends between faces are barely tested. No measured case had a halogen, a precursor or a large ligand, or was on Mo or a silicide.", "A random 162 steps were searched again on PET-MAD alone, about three times as hard and from another seed. In rev-vdW-DF2 its top was over 0.1 eV lower (about 14% of a typical barrier) in 24, and that much higher in 11. Only 10 of the lower ones were converged saddles that lead to the products, and those were at most 0.5 eV lower.", "As a test of the program alone, VASP made r²SCAN+rVV10 single points on the same structures for 1099 steps of smaller fragments without spin. Its barriers differed from our DFT code's by a mean 0.004 eV (0.6% of their mean size), and by at most 0.03."], "outcome": "On the lowest proposed path DFT couldn't converge this step's saddle, so the barrier is only an estimate, which may be too high or too low. The top is no stationary point: DFT relaxed it with its reacting coordinates held where PET-MAD's path was highest, and with springs on any other bond within the adsorbate that was about to part. ", "reaction_energy_eV": {"rev-vdW-DF2": -2.52, "r²SCAN+rVV10": -2.67, "optB88-vdW": -2.42, "RPBE": -1.8, "range": "0.87 eV, 37% of their mean size (0.25 eV without RPBE)", "signs": "agree"}, "in_rev-vdW-DF2": {"apart": {"SiI3N(C(CH3)(NCH(CH3)2))(CH(CH3)2)*": "N to 1 Si", "iPr-amd*": "C to 1 Si; N to 1 Si (×2)", "SiI3*": "Si to 1 Ni; I to 1 Si"}, "at_the_top": {"bonds_to_the_slab_Å": {"N6–Si(s)": [1.81], "I31–Si(s)": [2.6]}, "own_bonds_Å": {"C1–C5": 1.5, "C5–N6": 1.41, "N6–C7": 1.52, "C7–C9": 1.53, "C7–C13": 1.52, "C5–N17": 1.33, "N17–C18": 1.51, "C18–C20": 1.53, "C18–C24": 1.52, "N17–Si28": 1.89, "Si28–I29": 2.55, "Si28–I30": 2.55, "Si28–I31": 3.0}, "bader_charge_e": -0.84, "bader_charges_e": {"C1": -0.03, "C5": 0.89, "N6": -1.36, "C7": 0.31, "C9": 0.01, "C13": 0.02, "N17": -1.33, "C18": 0.28, "C20": 0.03, "C24": 0.01, "Si28": 1.23, "I29": -0.42, "I30": -0.41, "I31": -0.3}, "work_function_eV": {"clean": 4.92, "with_it": 4.68}, "largest_move_of_a_slab_atom_Å": 0.18, "wavenumbers_cm-1": "10i 19 23 25 35 41 50 52 75 84 89 100 105 113 126 145 152 181 192 197 217 233 244 252 271 296 312 324 351 357 382 412 453 466 480 533 563 601 816 818 862 889 895 915 919 921 931 974 1008 1074 1098 1104 1110 1152 1159 1218 1291 1299 1333 1341 1343 1354 1355 1361 1368 1375 1398 1410 1413 1420 1423 1430 1434 1437 1441 1453 2902 2920 2932 2940 2941 2951 2957 2968 2987 3002 3006 3011 3020 3024 3029 3038 3045"}}, "notes": ["SiI3N(C(CH3)(NCH(CH3)2))(CH(CH3)2)* is taken as it lands from the gas, with no full bond from its Si to the slab. A form with one may be much lower, and may be the one in which it lands on another face.", "Whatever has over nine atoms other than H is in a wider cell than the rest. Each energy is taken against its own cell's clean slab.", "In RPBE the reactant lies above the free molecule at this structure, so that method's rates here mean little.", "In rev-vdW-DF2, optB88-vdW the top lies below the reactants or the products, so the barrier is only the rise to the higher of those."], "run_times": ["a search for a fragment's poses with the learned potential PET-MAD (151 atoms): 1,832 s on 16 vCPUs (AMD EPYC).", "a search for a step's saddles with the learned potential PET-MAD (151 atoms): 4,121 s on 16 vCPUs (Intel Xeon).", "rev-vdW-DF2 search for a saddle and its ends in our DFT code, with the learned potential PET-MAD choosing the steps, 2 runs (151 atoms): 823 to 2,694 s each on 16 vCPUs (AMD EPYC).", "rev-vdW-DF2 relaxation of a slab in our DFT code (120 atoms): 55 s on 16 vCPUs (AMD EPYC).", "rev-vdW-DF2 single point on a slab in our DFT code, with a search for lower electronic states, 3 runs (120 to 151 atoms): 36 to 897 s each on 16 vCPUs (AMD EPYC).", "r²SCAN+rVV10 single point on a slab in our DFT code, with a search for lower electronic states, 2 runs (120 to 151 atoms): 214 to 302 s each on 16 vCPUs (AMD EPYC).", "optB88-vdW single point on a slab in our DFT code, with a search for lower electronic states, 2 runs (120 to 151 atoms): 69 to 165 s each on 16 vCPUs (AMD EPYC).", "RPBE single point on a slab in our DFT code, with a search for lower electronic states, 2 runs (120 to 151 atoms): 54 to 200 s each on 16 vCPUs (AMD EPYC, Intel Xeon).", "searches for saddles and their ends with a learned potential, and not DFT (151 atoms): 43 s on one shared H100.", "rev-vdW-DF2 force constants of an adsorbate by finite differences in our DFT code, 6 runs (151 atoms): 781 to 2,689 s each on 16 vCPUs (AMD EPYC, Intel Xeon)."]}